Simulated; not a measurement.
{"title": "GeH₃(g) + H* → GeH₄(g), at a surface Ge atom on H-covered Ge(110)", "sort": "abstraction by a radical", "process": "epitaxy on Ge from the vapour, or its doping, pretreatment or contamination", "equation": "GeH₃(g) + H* → GeH₄(g)", "surface": "H-covered Ge(110): unreconstructed. Each dangling bond bears H. The site is a surface Ge atom. In the equation, * marks a group on the surface.", "molecules": ["the germyl radical"], "series": [{"series": "abstraction by a radical, as the reaction changes (crystal: Ge; face: (110); cover of the other sites: H; at a surface Ge atom)", "what_changes": "the reaction", "here": "GeH₃(g) + H* → GeH₄(g)"}, {"series": "abstraction by a radical, as the crystal changes (reaction: GeH₃(g) + H* → GeH₄(g); face: (110); cover of the other sites: H)", "what_changes": "the crystal", "here": "Ge, at a surface Ge atom"}, {"series": "abstraction by a radical, as the face changes (reaction: GeH₃(g) + H* → GeH₄(g); crystal: Ge; cover of the other sites: H; at a surface Ge atom)", "what_changes": "the face", "here": "(110)"}], "method": {"slab": "The slab has 5 atomic layers, and was built at the bulk's r²SCAN+rVV10 lattice constants. Its lowest layer is held, as is the underside's ending of H. The top's reconstruction and cover were chosen, and weren't tested against others. For this record DFT relaxed all but the 24 held atoms of the slab's 84 (Ge₆₀H₂₄), in a periodic cell of 12.00 by 11.31 Å at 90° (1.36 nm²) that is 27.5 Å high.", "dft": "Plane-wave PAW DFT in our DFT code, with a cutoff of 510 eV (around which the plane waves fade out), a 2×2 mesh of k-points shifted from Γ by 0.5 and 0.5 of a step, Gaussian smearing of 0.02 eV and a dipole correction. Each gas is one molecule in a box, at the same cutoff. Structures were converged on r²SCAN+rVV10's own forces, to 0.03 eV/Å unless a doubt says otherwise, by our optimiser, in which a learned potential only chooses the next point. Each energy is then a single point with a search for lower electronic states, magnetic ones included. The values in HSE06-D3(BJ), rev-vdW-DF2 and RPBE are such single points on r²SCAN+rVV10's structures, and not those methods' own minima or saddles. RPBE has no dispersion term, so can put a state that dispersion binds, as it does a large adsorbed molecule, far too high.", "search": "Paths were searched with the potential PET-MAD (PET-MAD-S 1.6, learned from r²SCAN without spin), with D3(BJ) added. From 1 choice of reacting atoms it relaxed 133 poses with the bonds half made, tried to climb from 19 of them to saddles, and drove the bonds from 10 other starts, and found 11 paths, repeats included. One of the lowest paths was then tried in DFT. A lower path, or another reaction altogether, may exist. Any barrier between the gas and the path's start wasn't searched for in DFT.", "clusters": "A value “on a cluster” is the slab's in HSE06-D3(BJ), plus the named method's less HSE06-D3(BJ)'s on H13Ge5, which is cut from each structure around the reacting atoms, with H on its 7 cut bonds. A gas is its own cluster. Those runs are our DFT code's, all-electron and scalar-relativistic, with the functionals in x2c-TZVPPall with added diffuse functions, and with no counterpoise correction. CCSD(T) is on restricted Hartree–Fock orbitals, with a frozen core and frozen natural orbitals, in x2c-TZVPPall, and MP2 adds the step to x2c-QZVPPall with diffuse functions, without extrapolating. Whatever the cluster leaves out, such as most of a molecule's binding by dispersion, stays the hybrid's. As a test of the cut, the change from r²SCAN+rVV10 to HSE06-D3(BJ) in the reaction energy differs by 0.00 eV between cluster and slab, or 1% of that value.", "zero_point_terms": "They are harmonic, from the vibrations of 11 atoms at and around the reacting bonds, with all the others held. Each is for r²SCAN+rVV10's own states, and needn't suit a method whose value is between others.", "warnings": "The optimiser's points go through the program's interface for dynamics, which can warn of a trajectory's energy whenever the search jumps to an unrelated structure. A real change of electronic state at a given structure shows against its single point, and is then listed as a doubt."}, "known_errors": ["This sort of step missed our check against measurements. Against 3 measured activation energies for an H atom to take hydrogen from silicon or diamond, with zero-point terms added and the lowest of our mechanisms for each, r²SCAN+rVV10 was off by 0.15 eV on average (131% of their mean size), and too low in each. Most of that error is diamond's, as silicon has almost no barrier.", "In 94 random steps of this kind, a second search with two to four times the tries found a path more than 0.1 eV lower, or one with no barrier, in 6, where barriers averaged 1.0 eV. Six slower ones hadn't ended, and neither search can find a mechanism that wasn't among its routes.", "On our structures, mostly of non-metals, VASP's single points repeated 133 of r²SCAN+rVV10's barriers to 0.008 eV on average (1% of their mean size), and 159 reaction energies to 0.012 eV (1%). A finer k-mesh moved such values by under 0.01 eV on average (under 1%), and by 0.17 eV at most.", "Energies are electronic ones, extrapolated to no smearing, with no zero-point, thermal or entropy terms and no spin–orbit coupling. They hold for this slab and coverage, and the slab's size wasn't varied for this case."], "reacting_bonds": {"site_and_mechanism": "the radical bonds to the H atom", "bonds_to_form": ["Ge85–H83"], "bonds_to_break": ["Ge8–H83"]}, "outcome": "No barrier was found along this path. DFT followed it downhill to the reacted state. It starts 0.10 eV below the reactants apart, with the gas's nearest atom 3.3 Å from one of the surface's. The path's largest rise is from the path's end to the products apart.", "values": [{"quantity": "barrier from the path's start to its end", "definition": "No saddle was found, in r²SCAN+rVV10. The other methods didn't test that.", "eV": {"r²SCAN+rVV10": 0.0}}, {"quantity": "largest rise", "definition": "Each method's own largest rise from one state to a later one, between the reactants and the products, among the states that it calculated. In r²SCAN+rVV10 it's from the path's end to the products apart.", "eV": {"r²SCAN+rVV10": 0.16, "CCSD(T) on a cluster": 0.21, "HSE06-D3(BJ)": 0.25, "rev-vdW-DF2": 0.16, "RPBE": 0.0, "ωB97M-V on a cluster": 0.22}, "agreement": "The slab's 3 methods with dispersion span 0.09 eV, or 56% of r²SCAN+rVV10's value.", "zero_point_term_to_add_eV": {"r²SCAN+rVV10": -0.02}}, {"quantity": "reaction energy", "definition": "The energy of the products apart less that of the reactants apart. It's negative where the step releases energy. The surface after was relaxed from this path's end, and may not be in its lowest form.", "eV": {"r²SCAN+rVV10": -0.58, "CCSD(T) on a cluster": -0.57, "HSE06-D3(BJ)": -0.58, "rev-vdW-DF2": -0.68, "RPBE": -0.67, "ωB97M-V on a cluster": -0.57}, "agreement": "The slab's 3 methods with dispersion agree on the sign, and span 0.10 eV, or 17% of r²SCAN+rVV10's value. RPBE, without dispersion, has the same sign as r²SCAN+rVV10.", "zero_point_term_to_add_eV": {"r²SCAN+rVV10": 0.06}}, {"quantity": "reaction energy before anything leaves", "definition": "The energy of the path's end less that of the reactants apart.", "eV": {"r²SCAN+rVV10": -0.74, "CCSD(T) on a cluster": -0.78, "HSE06-D3(BJ)": -0.83, "rev-vdW-DF2": -0.84, "RPBE": -0.57, "ωB97M-V on a cluster": -0.78}, "agreement": "The slab's 3 methods with dispersion agree on the sign, and span 0.10 eV, or 14% of r²SCAN+rVV10's value. RPBE, without dispersion, has the same sign as r²SCAN+rVV10.", "zero_point_term_to_add_eV": {"r²SCAN+rVV10": 0.08}}, {"quantity": "desorption energy of what leaves", "definition": "The energy of the products apart less that of the path's end. It includes the surface's relaxation afterwards, and no barrier to it was searched for.", "eV": {"r²SCAN+rVV10": 0.16, "CCSD(T) on a cluster": 0.21, "HSE06-D3(BJ)": 0.25, "rev-vdW-DF2": 0.16, "RPBE": -0.1, "ωB97M-V on a cluster": 0.22}, "agreement": "The slab's 3 methods with dispersion agree on the sign, and span 0.09 eV, or 56% of r²SCAN+rVV10's value. RPBE, without dispersion, has the opposite sign to r²SCAN+rVV10.", "zero_point_term_to_add_eV": {"r²SCAN+rVV10": -0.02}}], "states": {"about": "All of these are r²SCAN+rVV10's, unless a key names another method. An atom's number is its place in the cell, and a bonded neighbour is any atom within about 1.3 times the sum of the covalent radii, which at a saddle can be a mere contact. Energies count from the surface before the step, with any arriving gas far away. Stiff vibrations are the harmonic ones above 1300 cm⁻¹, of the atoms around the reacting bonds alone. Bader's charges are left out where their basins were doubtful, and on a slab with covalent bonds between like atoms, where their signs can mislead. Löwdin's are on another scale, and are too positive by the electrons that their orbitals miss, as their mean shows. Atoms' moments are Hirshfeld's. A slab's gap and edges are those of the whole thin slab at its k-points, surface states and underside included, so they aren't the material's own. Those points omit Γ, so they can overstate even the slab's gap, and serve only to compare states. Where a molecule has no bound empty level, its LUMO is a state of its box. The dipole is the whole cell's, and is positive where its positive end is on top.", "in_order": [{"state": "the surface before the step", "is": "a minimum", "lengths_Å": {"Ge8–H83": 1.54}, "stiff_vibrations_per_cm": [2039, 2039, 2045], "bonded_neighbours_Å": {"Ge8": "H83 1.54, Ge5 2.43, Ge4 2.43, Ge20 2.44", "H83": "Ge8 1.54"}, "loewdin_charges_e": {"Ge8": 0.09, "H83": -0.02, "mean of all atoms": 0.03}, "gap_eV": {"r²SCAN+rVV10": 2.12, "HSE06-D3(BJ)": 2.48}, "band_edges_from_the_vacuum_eV": {"r²SCAN+rVV10": {"highest_filled": -4.96, "lowest_empty": -2.84}, "HSE06-D3(BJ)": {"highest_filled": -5.13, "lowest_empty": -2.65}}, "dipole_e_Å": 0.01}, {"state": "the arriving gas", "is": "a molecule of GeH₃", "stiff_vibrations_per_cm": [2100, 2148, 2149], "bonded_neighbours_Å": {"Ge85": "H88 1.52, H86 1.53, H87 1.53"}, "loewdin_charges_e": {"Ge85": 0.27, "mean of all atoms": 0.04}, "moments_muB": {"molecule": 1.0, "Ge85": 0.84}, "homo_lumo_gap_eV": {"r²SCAN+rVV10": 2.31, "HSE06-D3(BJ)": 2.74}}, {"state": "the path's start", "is": "no minimum, but the point from which DFT's free relaxation began, as the potential's search placed it", "energy_eV": -0.1, "lengths_Å": {"Ge85–H83": 3.33, "Ge8–H83": 1.54}}, {"state": "the path's end", "is": "a minimum", "energy_eV": -0.74, "lengths_Å": {"Ge85–H83": 1.53, "Ge8–H83": 3.02}, "stiff_vibrations_per_cm": [2038, 2041, 2111, 2153, 2160, 2164], "bonded_neighbours_Å": {"Ge8": "Ge5 2.43, Ge4 2.43, Ge20 2.44", "H83": "Ge85 1.53", "Ge85": "H86 1.52, H88 1.52, H87 1.52, H83 1.53"}, "loewdin_charges_e": {"Ge8": 0.02, "H83": -0.06, "Ge85": 0.36, "mean of all atoms": 0.03}, "moments_muB": {"cell": 1.0, "Ge8": 0.49}, "gap_eV": {"r²SCAN+rVV10": 0.81, "HSE06-D3(BJ)": 1.13}, "dipole_e_Å": -0.02}, {"state": "the surface after the step", "is": "a minimum", "stiff_vibrations_per_cm": [2039, 2042], "bonded_neighbours_Å": {"Ge8": "Ge5 2.43, Ge4 2.43, Ge20 2.44"}, "loewdin_charges_e": {"Ge8": 0.01, "mean of all atoms": 0.03}, "moments_muB": {"cell": 1.0, "Ge8": 0.53}, "gap_eV": {"r²SCAN+rVV10": 0.84, "HSE06-D3(BJ)": 1.17}, "band_edges_from_the_vacuum_eV": {"r²SCAN+rVV10": {"highest_filled": -4.86, "lowest_empty": -4.02}, "HSE06-D3(BJ)": {"highest_filled": -5.01, "lowest_empty": -3.85}}, "dipole_e_Å": -0.02}, {"state": "the leaving gas", "is": "a molecule of GeH₄", "lengths_Å": {"Ge85–H83": 1.52}, "stiff_vibrations_per_cm": [2165, 2174, 2175, 2177], "bonded_neighbours_Å": {"H83": "Ge85 1.52", "Ge85": "H83 1.52, H87 1.52, H86 1.52, H88 1.52"}, "loewdin_charges_e": {"H83": -0.04, "Ge85": 0.39, "mean of all atoms": 0.04}, "homo_lumo_gap_eV": {"r²SCAN+rVV10": 8.5, "HSE06-D3(BJ)": 8.67}}]}, "structures": {"about": "Positions in Å of the reacting groups and the atoms that hold them, with the vacuum along +z. The slab is periodic in its plane, so two bonded atoms may be printed a cell apart. The minima and saddles are r²SCAN+rVV10's.", "the path's start": "Ge4 2.00 4.26 15.20; Ge5 6.00 4.26 15.20; Ge8 4.00 5.64 15.20; Ge20 4.00 7.07 13.22; H83 4.00 6.55 16.45; Ge85 4.34 6.74 19.76; H86 5.69 6.22 19.26; H87 4.25 6.66 21.28; H88 4.09 8.17 19.28", "the path's end": "Ge4 2.01 4.27 15.21; Ge5 5.99 4.27 15.21; Ge8 4.00 5.66 15.24; Ge20 4.00 7.07 13.24; H83 4.03 7.51 17.62; Ge85 4.26 8.43 18.82; H86 5.69 8.26 19.31; H87 3.30 8.08 19.94; H88 4.04 9.87 18.40"}, "run_times": ["relaxations with the learned potential PET-MAD and D3(BJ) (84 atoms): 24 s on 8 vCPUs (AMD EPYC).", "search for the step's paths with the learned potential PET-MAD and D3(BJ) (88 atoms): 1,512 s on 16 vCPUs (AMD EPYC).", "r²SCAN+rVV10 relaxation in our DFT code, with the learned potential PET-MAD choosing the steps, 2 runs (83 to 84 atoms): 66 to 467 s each on 16 vCPUs (AMD EPYC, Intel Xeon).", "r²SCAN+rVV10 single point in our DFT code, with a search for lower electronic states, 4 runs (83 to 88 atoms): 258 to 557 s each on 16 vCPUs (AMD EPYC, Intel Xeon).", "r²SCAN+rVV10 relaxation of a molecule in our DFT code, with the learned potential PET-MAD choosing the steps, 2 runs (4 to 5 atoms): 30 to 42 s each on 8 vCPUs (AMD EPYC, Intel Xeon).", "r²SCAN+rVV10 single point of a molecule in our DFT code, with a search for lower electronic states, 2 runs (4 to 5 atoms): 21 to 23 s each on 8 vCPUs (AMD EPYC, AMD EPYC 9755).", "r²SCAN+rVV10 search for saddles and their ends in our DFT code, with the learned potential PET-MAD choosing the steps (88 atoms): 1,619 s on 16 vCPUs (Intel Xeon).", "rev-vdW-DF2 single point of a molecule in our DFT code, with a search for lower electronic states, 2 runs (4 to 5 atoms): 15 to 24 s each on 8 vCPUs (AMD EPYC, Intel Xeon).", "RPBE single point of a molecule in our DFT code, with a search for lower electronic states, 2 runs (4 to 5 atoms): 9 to 14 s each on 8 vCPUs (AMD EPYC, Intel Xeon).", "HSE06-D3(BJ) single point of a molecule in our DFT code, with a search for lower electronic states, 2 runs (4 to 5 atoms): 12 to 17 s each on 8 vCPUs (AMD EPYC, AMD EPYC 9755).", "rev-vdW-DF2 single point in our DFT code, with a search for lower electronic states (84 atoms): 66 s on 16 vCPUs (AMD EPYC).", "RPBE single point in our DFT code, with a search for lower electronic states (84 atoms): 137 s on 16 vCPUs (Intel Xeon).", "HSE06-D3(BJ) single point in our DFT code, with a search for lower electronic states (84 atoms): 19 s on one H200.", "rev-vdW-DF2 single points on 2 structures in our DFT code, with a search for lower electronic states (88 atoms): 440 s on 16 vCPUs (AMD EPYC 9755).", "RPBE single points on 2 structures in our DFT code, with a search for lower electronic states (88 atoms): 474 s on 16 vCPUs (Intel Xeon Platinum 8488C).", "HSE06-D3(BJ) single points on 2 structures in our DFT code, with a search for lower electronic states (88 atoms): 50 s on one H100.", "r²SCAN+rVV10 force constants by finite differences in our DFT code, 3 runs (83 to 88 atoms): 658 to 3,411 s each on 16 vCPUs (AMD EPYC, Intel Xeon).", "r²SCAN+rVV10 force constants by finite differences in our DFT code, 2 runs (4 to 5 atoms): 95 to 129 s each on 8 vCPUs (AMD EPYC, Intel Xeon).", "single points of a molecule or a capped cluster in HSE06-D3(BJ), ωB97M-V, r²SCAN+rVV10, in a triple-zeta basis, in our DFT code, 5 runs (4 to 18 atoms): 4 to 35 s each on 8 vCPUs (AMD EPYC, Intel Xeon).", "CCSD(T) of a molecule or a capped cluster in a triple-zeta basis, with MP2 in a quadruple-zeta one, in our DFT code, 3 runs (13 to 18 atoms): 47 to 500 s each on 16 vCPUs (AMD EPYC, Intel Xeon 6975P-C).", "CCSD(T) of a molecule or a capped cluster in a triple-zeta basis, with MP2 in a quadruple-zeta one, in our DFT code, 2 runs (4 to 5 atoms): 5 to 6 s each on 8 vCPUs (AMD EPYC)."]}